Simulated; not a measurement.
{"formula": "Ag2Zn4Ga5", "space_group": "C2/m", "property": "Bader charges", "method": {"name": "r²SCAN, with Bader's analysis of the density", "program": "our DFT code", "known_error": "In our tests on over 100 crystals, our DFT code's and VASP's mean charges of an element differed by 0.01 e in the median, and by about 0.3 e at most, in perchlorates, where our DFT code's match a calculation with all the electrons."}, "notes": ["Sites are numbered by element in the order of the structure's list, and are given only where an element's atoms differ by 0.05 e or more.", "A Bader charge is not an oxidation state: in a salt it's usually smaller, and in an alloy it also counts how the atoms share the space.", "Our own script averages the atoms' charges, and gives any maximum of the density on a bond between two like atoms of a non-metal or metalloid to those atoms.", "Electrons between the atoms, as in an electride, count as an atom's unless the density has a maximum there."], "values": {"mean_charges_e": {"Ag": -0.32, "Zn": 0.13, "Ga": 0.03}, "charges_of_unlike_sites_e": {"Ga1": 0.01, "Ga2": 0.0, "Ga3": 0.06}, "mean_basin_volumes_Å3": {"Ag": 18.5, "Zn": 15.6, "Ga": 17.4}}, "structure": {"cell": {"a": 16.628, "b": 4.78, "c": 4.87, "beta": 105.79}, "sites": [["Ag", "4i", 0.0877, 0, 0.6121], ["Zn", "4i", 0.1656, 0, 0.2022], ["Zn", "4i", 0.4766, 0, 0.2257], ["Ga", "2a", 0, 0, 0], ["Ga", "4i", 0.2566, 0, 0.833], ["Ga", "4i", 0.339, 0, 0.4417]], "relaxed_in": "r²SCAN", "starting_structure": "a calculated one from the Alexandria database"}, "ground_state": {"method": "r²SCAN", "program": "our DFT code", "energy_above_hull_meV_per_atom": 104, "magnetic_order": "none"}, "run_times": {"this_property": ["Our DFT code, r²SCAN single point with Bader charges (11 atoms, 480 k-points): 33 s on 16 vCPUs (Intel Xeon)."]}}